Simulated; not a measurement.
{"formula": "SrTiO3", "space_group": "R-3c", "property": "dielectric response", "method": {"name": "r²SCAN perturbation theory, at 0 K", "program": "dft", "known_error": "In our tests against measurements, in r²SCAN, electronic permittivities over 5, in transition metals' compounds, were typically 16% too high (12 crystals)."}, "notes": ["The indices and the reflectance, at normal incidence, hold well below the gap and above the vibrations, and the polarisability is by Clausius and Mossotti's relation. A single permittivity is a mean over directions, and the single index and the reflectance follow from the mean electronic permittivity. The principal indices are listed lowest first, and the birefringence is their spread.", "Tensors have x along a and y in the plane of a and b, and a Born tensor is that of the atom at its site's listed position, with a row for each direction of the field.", "The listed frequencies are harmonic, at Γ and transverse, with each degenerate set given once, and a negative one is imaginary. Stability away from Γ wasn't calculated.", "The remaining notes are on the crystal's structure and ground state.", "The gap in r²SCAN is typically 20 to 30% too narrow, by our tests."], "structure": {"cell": {"a": 5.526, "c": 13.518}, "sites": [["Sr", "6a", 0, 0, 0.25], ["Ti", "6b", 0, 0, 0], ["O", "18e", 0.4815, 0, 0.25]], "relaxed_in": "r²SCAN", "starting_structure": "a calculated one from the Open Quantum Materials Database"}, "values": {"static_permittivity": null, "electronic_permittivity": 5.65, "ionic_permittivity": null, "refractive_index": 2.38, "principal_refractive_indices": [2.373, 2.378, 2.378], "birefringence": 0.004, "reflectance_below_the_gap": 0.166, "electronic_polarisability_Å3_per_formula_unit": 8.64, "static_permittivity_tensor": null, "electronic_permittivity_tensor": [[5.65, 0, 0], [0, 5.65, 0], [0, 0, 5.63]], "born_charges_e": [{"site": "Sr", "mean": 2.51, "tensor": [[2.52, 0, 0], [0, 2.52, 0], [0, 0, 2.5]]}, {"site": "Ti", "mean": 7.13, "tensor": [[7.14, -0.21, 0], [0.21, 7.14, 0], [0, 0, 7.11]]}, {"site": "O", "mean": -3.21, "tensor": [[-2.0, 0, 0], [0, -4.44, -1.73], [0, -1.74, -3.2]]}], "infrared_active_frequencies_cm-1": [-92, -86, 162, 165, 253, 433, 529, 533], "permittivity_that_each_adds": null, "other_optical_frequencies_cm-1": [17, 85, 137, 142, 265, 432, 442, 446, 472, 836], "highest_polar_longitudinal_frequency_cm-1": 768}, "measured": ["The measured highest infrared-active phonon that isn't an LO mode is 546 cm⁻¹, at room temperature, by infrared reflectivity, on a bulk crystal, for the crystal whose published structure has space group Pm-3m (Xu et al., Nature Communications, 2024).", "The measured static permittivity is 316.3, at room temperature, by microwave cavity resonance, on a single crystal, for the crystal whose published structure has space group Pm-3m (Zhao et al., arXiv:2008.07088, 2020).", "The measured electronic permittivity is 5.1, for light of 0.9 eV, at 300 K, by ellipsometry, on a single crystal, for the crystal whose published structure has space group Pm-3m (Rössle et al., arXiv:1309.1245, 2013).", "The measured refractive index is 2.264, for light of 2,000 nm, by minimum deviation in a prism, on a single crystal, for the crystal whose published structure has space group Pm-3m (Bond, Journal of Applied Physics, 1965).", "A measured frequency includes anharmonicity, which a harmonic one leaves out, and a mode that the measurement doesn't see can lie higher.", "A static permittivity can change greatly with temperature where a phonon is soft.", "An index that is measured with visible or near-infrared light lies above its long-wavelength limit, and the more so the nearer the light is to the gap.", "Measured on SrTiO3 (Pm-3m): electronic permittivity 6.2 (square of refractive index).", "Measured on SrTiO3 (Pm-3m): electronic permittivity 6.1 (refractive index squared).", "Measured on SrTiO3 (cubic perovskite, Pm-3m): electronic permittivity 5.1 (single crystal, ellipsometry).", "Measured on SrTiO3 (cubic perovskite, Pm-3m): highest zone-centre phonon 546 cm⁻¹ (earlier experimental reports).", "Measured on SrTiO3 (cubic perovskite, Pm-3m): highest zone-centre phonon 546.1 cm⁻¹ (single crystal, 300 K, FTIR reflectivity).", "Measured on SrTiO3 (cubic perovskite, Pm-3m): refractive index 2.38 (at 633 nm, 298 K).", "Measured on SrTiO3 (cubic, Pm-3m): refractive index 2.4082 (at 589 nm).", "Measured on SrTiO3 (Pm-3m): refractive index 2.409 (single crystal, at 589 nm).", "Measured on SrTiO3 (phase not stated): size of the birefringence 0.001 (single crystal, 99% 18O-substituted, ferroelectric, approximate low-temperature maximum, zero field, rotating analyzer).", "Measured on SrTiO3 (phase not stated): size of the birefringence 0.0024 (single crystal, fully 18O-substituted, approximate low-temperature maximum, under 1.40 kV/cm along [110], rotating analyzer)."], "ground_state": {"method": "r²SCAN", "program": "dft", "energy_above_hull_meV_per_atom": 0, "magnetic_order": "none"}, "notes_on_the_results": {"notes": ["The static permittivity is too unsure to count as a result. A vibration at Γ is imaginary, at 92i cm⁻¹, so in r²SCAN the crystal would distort, unless zero-point motion or heat holds it. The ions' response holds only at a minimum. Moving the atoms along the vibration at 92i cm⁻¹ would lower the space group to R3c. From the electrons and the real vibrations alone, the static permittivity would be 7.17 in the plane of a and b and 7.87 along c, with a mean of 7.40.", "The lowest optical vibration's kinetic energy is 66% O and 30% Ti, and the highest one's 100% O.", "The structure's symmetry forbids piezoelectricity."]}, "run_times": {"this_property": ["r²SCAN DFPT Γ-point phonons, permittivity and Born charges with their ground state (10 atoms, 5×5×5 k-mesh, further k-points of its own for the field's response): 19 s on 16 vCPUs (AMD EPYC)."]}}